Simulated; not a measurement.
{"material": "SrTiO₃/K₀.₅Na₀.₅Ta₀.₅Nb₀.₅O₃ on K₀.₅Na₀.₅Ta₀.₅Nb₀.₅O₃(001)", "family": "junctions of perovskite oxides", "design": {"substrate": "K0.5Na0.5Ta0.5Nb0.5O3", "face": "001", "first": "SrTiO3", "second": "K0.5Na0.5Ta0.5Nb0.5O3"}, "junction": "SrTiO₃/K₀.₅Na₀.₅Ta₀.₅Nb₀.₅O₃ on K₀.₅Na₀.₅Ta₀.₅Nb₀.₅O₃(001)", "structure": "perovskite", "substrate": "K₀.₅Na₀.₅Ta₀.₅Nb₀.₅O₃", "face": "(001)", "method": {"program": "dft", "version": "0.2.0 for most permittivities and relaxations of superlattices", "settings": "PAW at 520 eV. Each layer is relaxed in r²SCAN as a strained bulk crystal. Its band edges are those of a dielectric-dependent hybrid, which is PBE0 with its share of exact exchange set once to the inverse of the layer's electronic permittivity in r²SCAN. r²SCAN adds the shifts from a finer k-mesh and from spin–orbit coupling. The potentials at the atoms of an r²SCAN superlattice line up the two layers, whose middles are held while the interfaces relax, and the barriers are the mean of its two interfaces'."}, "check_against_measurements": {"summary": "The barrier for holes was compared with five measured junctions (Schafranek et al., 2011; Treske et al., 2015; Baniecki et al., 2017; Kim et al., 2019; Hoffmann et al., 2026), which are too few for a verdict. Two of the five are photoemission values that their authors think 0.3 and 0.4 eV too small, and two more junctions were left out since laboratories disagree. Its mean error was 0.58 eV in a value, more than the measured values' mean size of 0.34 eV, and 0.43 eV in a change between two junctions, which beats predicting no change (0.73 eV) only through one of the five. Two barriers calculated as 1.1 eV were measured as 0.16 and 0.30 eV, and one calculated as −0.54 eV as 0.15 eV. HSE06, which hadn't been chosen beforehand, did better on the same five, with 0.37 eV in a value and 0.16 eV in a change. The barrier for electrons did worse than predicting no change, with a mean error of 1.2 eV on six junctions, whose values were derived from valence offsets and gaps, or from tunnelling fits that their authors call underestimates (Kim et al., 2017 and 2019; Cho et al., 2021). Alloys and the gaps are unchecked.", "properties": {"barrier for holes": {"bar": "missed, with too few cases, an error in a change of 0.43 eV, against a bar of 0.35 and 0.73 for predicting no change, and an error in a value of 0.58 eV, against a bar of 0.17", "least_change_taken_as_resolved": "0.75 eV"}}, "failed": {"barrier for electrons": "an error in a change of 0.83 eV, against a bar of 0.13 and 0.27 for predicting no change"}}, "warnings": "An alloy is one small ordered cell, the interfaces are undoped, and the atoms don't vibrate. Whether a layer could be grown, or would relax its strain, separate or take another structure, is untested. Each bulk layer keeps a centre of inversion, so a ferroelectric is calculated unpolarised. The superlattice's free planes can polarise. In five junctions with a titanate, barring their moves in the plane changed the r²SCAN line-up by up to 0.05 eV. Relaxed in the DFT code's r²SCAN, eleven alloys' lattice constants lay from 0.1% below to 0.8% above the interpolated ones, so an alloy's strains can be out by that much. Two B cations in equal amounts are in rock-salt order, whose gap may be far from a random alloy's. The layers share an AO plane at one interface and a BO₂ plane at the other, and the barriers are the mean of the two. Those planes leave no charge even where the cations' valences differ, so any electron gas is left out.", "definitions": "The barrier for electrons is the second layer's conduction edge less the first's, and that for holes is the first's valence edge less the second's. Of the four methods, the last is the result, and the only one that the check against measurements speaks of. The substrate only sets the lattice in the plane. Strain is positive under tension, against a lattice that in an alloy is interpolated linearly between calculated ones.", "barriers_from_the_first_layer_into_the_second_eV": {"r²SCAN": {"electrons": -0.175, "holes": 0.237}, "HSE06": {"electrons": -0.333, "holes": 0.242}, "dielectric-dependent hybrid": {"electrons": -0.235, "holes": 0.331}, "that hybrid with spin–orbit coupling": {"electrons": -0.305, "holes": 0.338}}, "calculated_alignment": "staggered (type II)", "layers": [{"material": "SrTiO₃", "is_an_ordered_model_of_an_alloy": false, "strains_along_the_cell_vectors_in_the_plane_percent": [0.81, 0.81], "principal_strains_in_the_plane_percent": [0.81, 0.81], "strain_along_the_growth_percent": -0.57, "mean_bonds_A": {"Ti–O": 1.963}, "mean_B_O_B_angles_degrees": {"in the plane": 174.6, "across the plane": 172.1}, "electronic_permittivity_r2scan": 5.66, "share_of_exact_exchange": 0.177, "orbitals_of_the_edges_r2scan": {"valence": {"O 2p": 0.995, "Ti 3d": 0.005}, "conduction": {"O 2p": 0.006, "Ti 3d": 0.994}}, "gap_eV": {"r²SCAN": 2.288, "HSE06": 3.364, "dielectric-dependent hybrid": 3.439, "that hybrid with spin–orbit coupling": 3.428}, "structure_before_relaxing_A": {"symbols": ["O", "O", "O", "O", "O", "O", "O", "O", "O", "O", "O", "O", "Ti", "Ti", "Ti", "Ti", "Sr", "Sr", "Sr", "Sr"], "cell": [[5.569, 0.0, 0.0], [0.0, 5.569, 0.0], [0.0, 0.0, 7.774064]], "positions": [[1.253025, 1.531475, -0.194354], [4.037525, 1.253025, 0.194354], [1.531475, 4.315975, -0.194354], [4.315975, 4.037525, 0.194354], [0.278446, 0.0, 1.943516], [2.506054, 2.7845, 1.943516], [1.253025, 1.531475, 4.081386], [4.037525, 1.253025, 3.692677], [1.531475, 4.315975, 4.081386], [4.315975, 4.037525, 3.692677], [-0.278446, 0.0, 5.830548], [3.062946, 2.7845, 5.830548], [0.0, 0.0, 0.0], [2.7845, 2.7845, 0.0], [0.0, 0.0, 3.887032], [2.7845, 2.7845, 3.887032], [2.7845, 0.0, 1.943516], [0.0, 2.7845, 1.943516], [2.7845, 0.0, 5.830548], [0.0, 2.7845, 5.830548]]}, "structure_after_relaxing_A": {"symbols": ["O", "O", "O", "O", "O", "O", "O", "O", "O", "O", "O", "O", "Ti", "Ti", "Ti", "Ti", "Sr", "Sr", "Sr", "Sr"], "cell": [[5.569, 0.0, 0.0], [0.0, 5.569, 0.0], [0.0, 0.0, 7.767553]], "positions": [[1.391658, 1.392844, 7.674187], [4.176158, 1.391656, 0.093366], [1.392842, 4.177344, 7.674187], [4.177342, 4.176156, 0.093366], [0.13367, 7.1e-05, 1.941888], [2.65083, 2.784571, 1.941888], [1.391658, 1.392844, 3.977142], [4.176158, 1.391656, 3.790411], [1.392842, 4.177344, 3.977142], [4.177342, 4.176156, 3.790411], [5.43533, -7.1e-05, 5.825665], [2.91817, 2.784429, 5.825665], [0.0, 0.0, 0.0], [2.7845, 2.7845, 0.0], [0.0, 0.0, 3.883777], [2.7845, 2.7845, 3.883777], [2.784164, -0.000206, 1.941888], [0.000336, 2.784294, 1.941888], [2.784836, 0.000206, 5.825665], [-0.000336, 2.784706, 5.825665]]}}, {"material": "K₀.₅Na₀.₅Ta₀.₅Nb₀.₅O₃", "is_an_ordered_model_of_an_alloy": true, "strains_along_the_cell_vectors_in_the_plane_percent": [0.0, 0.0], "principal_strains_in_the_plane_percent": [0.0, 0.0], "strain_along_the_growth_percent": 1.02, "mean_bonds_A": {"Ta–O": 1.977, "Nb–O": 1.979}, "mean_B_O_B_angles_degrees": {"in the plane": 174.8, "across the plane": 175.6}, "electronic_permittivity_r2scan": 5.15, "share_of_exact_exchange": 0.194, "orbitals_of_the_edges_r2scan": {"valence": {"O 2p": 0.998}, "conduction": {"O 2p": 0.007, "Ta 5d": 0.426, "Nb 4d": 0.567}}, "gap_eV": {"r²SCAN": 2.35, "HSE06": 3.273, "dielectric-dependent hybrid": 3.536, "that hybrid with spin–orbit coupling": 3.46}, "structure_before_relaxing_A": {"symbols": ["O", "O", "O", "O", "O", "O", "O", "O", "O", "O", "O", "O", "Ta", "Nb", "Nb", "Ta", "K", "Na", "K", "Na"], "cell": [[5.569, 0.0, 0.0], [0.0, 5.569, 0.0], [0.0, 0.0, 7.876]], "positions": [[1.253025, 1.531475, -0.196894], [4.037525, 1.253025, 0.196894], [1.531475, 4.315975, -0.196894], [4.315975, 4.037525, 0.196894], [0.278459, 0.0, 1.969], [2.506041, 2.7845, 1.969], [1.253025, 1.531475, 4.134894], [4.037525, 1.253025, 3.741106], [1.531475, 4.315975, 4.134894], [4.315975, 4.037525, 3.741106], [-0.278459, 0.0, 5.907], [3.062959, 2.7845, 5.907], [0.0, 0.0, 0.0], [2.7845, 2.7845, 0.0], [0.0, 0.0, 3.938], [2.7845, 2.7845, 3.938], [2.7845, 0.0, 1.969], [0.0, 2.7845, 1.969], [2.7845, 0.0, 5.907], [0.0, 2.7845, 5.907]]}, "structure_after_relaxing_A": {"symbols": ["O", "O", "O", "O", "O", "O", "O", "O", "O", "O", "O", "O", "Ta", "Nb", "Nb", "Ta", "K", "Na", "K", "Na"], "cell": [[5.569, 0.0, 0.0], [0.0, 5.569, 0.0], [-7e-05, 5.1e-05, 7.956155]], "positions": [[1.326233, 1.457731, 7.881082], [4.135603, 1.351394, 0.002567], [1.433328, 4.217657, 7.953588], [4.242698, 4.11132, 0.075073], [0.044171, 0.060687, 1.986598], [2.71957, 2.743619, 1.991579], [1.32554, 1.459471, 4.05317], [4.134628, 1.349906, 3.975309], [1.434302, 4.219145, 3.980846], [4.24339, 4.10958, 3.902986], [5.524759, -0.060636, 5.969557], [2.849361, 2.825432, 5.964576], [-0.0, -0.0, 0.0], [2.7845, 2.7845, 0.0], [-3.5e-05, 2.5e-05, 3.978078], [2.784465, 2.784525, 3.978078], [2.789769, -0.005337, 1.988894], [0.01117, 2.773623, 1.9895], [2.779162, 0.005388, 5.967261], [-0.01124, 2.795428, 5.966656]]}}], "superlattice": {"thicknesses_A": {"K₀.₅Na₀.₅Ta₀.₅Nb₀.₅O₃": 21.9, "SrTiO₃": 25.2}, "atoms_held": [1, 3, 6, 8, 11, 14, 17, 20, 23, 26, 29, 31, 34, 36, 39, 42, 45, 48, 51, 53, 56, 59, 63, 66, 70, 73, 76, 79, 82, 85, 89, 92, 95, 98, 102, 105, 108, 111, 115, 118], "structure_before_relaxing_A": {"symbols": ["O", "O", "O", "O", "O", "O", "O", "O", "O", "O", "O", "O", "O", "O", "O", "O", "O", "O", "O", "O", "O", "O", "O", "O", "O", "O", "O", "O", "O", "O", "O", "O", "O", "Ta", "Ta", "Ta", "Nb", "Nb", "Nb", "Nb", "Nb", "Ta", "Ta", "Ta", "K", "K", "K", "Na", "Na", "Na", "K", "K", "Na", "Na", "Na", "O", "O", "O", "O", "O", "O", "O", "O", "O", "O", "O", "O", "O", "O", "O", "O", "O", "O", "O", "O", "O", "O", "O", "O", "O", "O", "O", "O", "O", "O", "O", "O", "O", "O", "O", "O", "O", "O", "O", "Ti", "Ti", "Ti", "Ti", "Ti", "Ti", "Ti", "Ti", "Ti", "Ti", "Ti", "Ti", "Ti", "Sr", "Sr", "Sr", "Sr", "Sr", "Sr", "Sr", "Sr", "Sr", "Sr", "Sr", "Sr", "Sr"], "cell": [[5.569, 0.0, 0.0], [0.0, 5.569, 0.0], [-0.000192, 0.00014, 47.123974]], "positions": [[1.32611, 1.45782, 47.0489], [1.326233, 1.457731, 7.881082], [1.326163, 1.457782, 15.837237], [4.135533, 1.351445, 7.958722], [4.135463, 1.351496, 15.914877], [1.433205, 4.217746, 47.121406], [1.433328, 4.217657, 7.953588], [1.433258, 4.217708, 15.909743], [4.242628, 4.111371, 8.031228], [4.242558, 4.111422, 15.987383], [0.044171, 0.060687, 1.986598], [0.044101, 0.060738, 9.942753], [0.044031, 0.060789, 17.898908], [2.71957, 2.743619, 1.991579], [2.7195, 2.74367, 9.947734], [2.71943, 2.743721, 17.903889], [1.32554, 1.459471, 4.05317], [1.32547, 1.459522, 12.009325], [1.3254, 1.459573, 19.96548], [4.134628, 1.349906, 3.975309], [4.134558, 1.349957, 11.931464], [4.134488, 1.350008, 19.887619], [1.434302, 4.219145, 3.980846], [1.434232, 4.219196, 11.937001], [1.434162, 4.219247, 19.893156], [4.24339, 4.10958, 3.902986], [4.24332, 4.109631, 11.859141], [4.24325, 4.109682, 19.815296], [5.524759, 5.508364, 5.969557], [5.524689, 5.508415, 13.925712], [2.849361, 2.825432, 5.964576], [2.849291, 2.825483, 13.920731], [2.849221, 2.825534, 21.876886], [-0.0, 0.0, -0.0], [5.56893, 5.1e-05, 7.956155], [5.56886, 0.000102, 15.91231], [2.78443, 2.784551, 7.956155], [2.78436, 2.784602, 15.91231], [5.568965, 2.5e-05, 3.978078], [5.568895, 7.6e-05, 11.934233], [5.568825, 0.000127, 19.890388], [2.784465, 2.784525, 3.978078], [2.784395, 2.784576, 11.934233], [2.784325, 2.784627, 19.890388], [2.789769, 5.563663, 1.988894], [2.789699, 5.563714, 9.945049], [2.789629, 5.563765, 17.901204], [0.01117, 2.773623, 1.9895], [0.0111, 2.773674, 9.945655], [0.01103, 2.773725, 17.90181], [2.779162, 0.005388, 5.967261], [2.779092, 0.005439, 13.923416], [5.55776, 2.795428, 5.966656], [5.55769, 2.795479, 13.922811], [5.55762, 2.79553, 21.878966], [1.391466, 1.392984, 23.727948], [1.391466, 1.392984, 31.495501], [1.391466, 1.392984, 39.263054], [4.175966, 1.391796, 23.91468], [4.175966, 1.391796, 31.682233], [4.175966, 1.391796, 39.449786], [4.176158, 1.391656, 0.093366], [1.392649, 4.177484, 23.727948], [1.392649, 4.177484, 31.495501], [1.392649, 4.177484, 39.263054], [4.17715, 4.176296, 23.91468], [4.17715, 4.176296, 31.682233], [4.17715, 4.176296, 39.449786], [4.177342, 4.176156, 0.093366], [0.133477, 0.000211, 25.763202], [0.133477, 0.000211, 33.530755], [0.133477, 0.000211, 41.298308], [2.650638, 2.784711, 25.763202], [2.650638, 2.784711, 33.530755], [2.650638, 2.784711, 41.298308], [1.391466, 1.392984, 27.798456], [1.391466, 1.392984, 35.566009], [1.391466, 1.392984, 43.333562], [4.175966, 1.391796, 27.611725], [4.175966, 1.391796, 35.379278], [4.175966, 1.391796, 43.146831], [1.392649, 4.177484, 27.798456], [1.392649, 4.177484, 35.566009], [1.392649, 4.177484, 43.333562], [4.17715, 4.176296, 27.611725], [4.17715, 4.176296, 35.379278], [4.17715, 4.176296, 43.146831], [5.435138, 6.9e-05, 21.879426], [5.435138, 5.569069, 29.646979], [5.435138, 5.569069, 37.414532], [5.435138, 5.569069, 45.182085], [2.917978, 2.784569, 29.646979], [2.917978, 2.784569, 37.414532], [2.917978, 2.784569, 45.182085], [5.568807, 0.00014, 23.821314], [5.568808, 0.00014, 31.588867], [5.568808, 0.00014, 39.35642], [2.784308, 2.78464, 23.821314], [2.784308, 2.78464, 31.588867], [2.784308, 2.78464, 39.35642], [2.7845, 2.7845, -0.0], [5.568808, 0.00014, 27.705091], [5.568808, 0.00014, 35.472644], [5.568808, 0.00014, 43.240197], [2.784308, 2.78464, 27.705091], [2.784308, 2.78464, 35.472644], [2.784308, 2.78464, 43.240197], [2.783972, 5.568934, 25.763202], [2.783972, 5.568934, 33.530755], [2.783972, 5.568934, 41.298308], [0.000143, 2.784434, 25.763202], [0.000143, 2.784434, 33.530755], [0.000143, 2.784434, 41.298308], [2.784643, 0.000346, 21.879426], [2.784644, 0.000346, 29.646979], [2.784643, 0.000346, 37.414532], [2.784644, 0.000346, 45.182085], [5.568472, 2.784846, 29.646979], [5.568472, 2.784846, 37.414532], [5.568471, 2.784846, 45.182085]]}, "structure_after_relaxing_A": {"symbols": ["O", "O", "O", "O", "O", "O", "O", "O", "O", "O", "O", "O", "O", "O", "O", "O", "O", "O", "O", "O", "O", "O", "O", "O", "O", "O", "O", "O", "O", "O", "O", "O", "O", "Ta", "Ta", "Ta", "Nb", "Nb", "Nb", "Nb", "Nb", "Ta", "Ta", "Ta", "K", "K", "K", "Na", "Na", "Na", "K", "K", "Na", "Na", "Na", "O", "O", "O", "O", "O", "O", "O", "O", "O", "O", "O", "O", "O", "O", "O", "O", "O", "O", "O", "O", "O", "O", "O", "O", "O", "O", "O", "O", "O", "O", "O", "O", "O", "O", "O", "O", "O", "O", "O", "Ti", "Ti", "Ti", "Ti", "Ti", "Ti", "Ti", "Ti", "Ti", "Ti", "Ti", "Ti", "Ti", "Sr", "Sr", "Sr", "Sr", "Sr", "Sr", "Sr", "Sr", "Sr", "Sr", "Sr", "Sr", "Sr"], "cell": [[5.569, 0.0, 0.0], [0.0, 5.569, 0.0], [-0.000192, 0.00014, 47.123974]], "positions": [[1.39013, 1.409846, 46.984869], [1.326233, 1.457731, 7.881082], [1.313064, 1.483022, 15.809958], [4.135533, 1.351445, 7.958722], [4.144162, 1.370522, 15.925305], [1.417803, 4.185522, 47.029109], [1.433328, 4.217657, 7.953588], [1.454496, 4.246443, 15.902814], [4.242628, 4.111371, 8.031228], [4.246814, 4.120289, 16.01071], [0.071738, 0.081414, 2.001475], [0.044101, 0.060738, 9.942753], [0.086939, 0.107742, 17.899404], [2.690803, 2.749993, 1.986194], [2.7195, 2.74367, 9.947734], [2.677906, 2.729245, 17.909735], [1.282506, 1.508056, 4.073835], [1.32547, 1.459522, 12.009325], [1.275371, 1.528325, 20.053786], [4.118717, 1.344764, 3.960153], [4.134558, 1.349957, 11.931464], [4.025358, 1.196992, 19.906036], [1.473343, 4.272795, 3.992099], [1.434232, 4.219196, 11.937001], [1.623573, 4.362019, 19.980406], [4.263737, 4.102108, 3.894103], [4.24332, 4.109631, 11.859141], [4.402561, 3.9629, 19.718375], [5.517307, 5.522382, 5.971787], [5.524689, 5.508415, 13.925712], [2.860966, 2.828034, 5.963814], [2.849291, 2.825483, 13.920731], [2.973646, 2.834994, 21.846153], [-0.002323, 5.546587, 0.059952], [5.56893, 5.1e-05, 7.956155], [5.563181, 5.525513, 15.919502], [2.78443, 2.784551, 7.956155], [2.763432, 2.741331, 15.912845], [5.563705, 5.505094, 4.003352], [5.568895, 7.6e-05, 11.934233], [5.52256, 5.524145, 19.904769], [2.763309, 2.728573, 3.958824], [2.784395, 2.784576, 11.934233], [2.748238, 2.773096, 19.907704], [2.793815, 5.540176, 1.96745], [2.789699, 5.563714, 9.945049], [2.78856, 5.539128, 17.878488], [5.548981, 2.686886, 2.004508], [0.0111, 2.773674, 9.945655], [5.534647, 2.68127, 17.860328], [2.776826, 5.565455, 5.973767], [2.779092, 0.005439, 13.923416], [5.528622, 2.726535, 5.973695], [5.55769, 2.795479, 13.922811], [5.509135, 2.865368, 22.05246], [1.402117, 1.339623, 23.69697], [1.391466, 1.392984, 31.495501], [1.36979, 1.396052, 39.257475], [4.185035, 1.363284, 23.889524], [4.175966, 1.391796, 31.682233], [4.157865, 1.391925, 39.440652], [4.167555, 1.390234, 47.111857], [1.386736, 4.137603, 23.760311], [1.392649, 4.177484, 31.495501], [1.37435, 4.184413, 39.269779], [4.125477, 4.185885, 23.964402], [4.17715, 4.176296, 31.682233], [4.161834, 4.178634, 39.450917], [4.20789, 4.139434, 0.050932], [0.139679, 5.568038, 25.757111], [0.133477, 0.000211, 33.530755], [0.128779, 0.016428, 41.294723], [2.644147, 2.71169, 25.759976], [2.650638, 2.784711, 33.530755], [2.661268, 2.768544, 41.293469], [1.41771, 1.331062, 27.82029], [1.391466, 1.392984, 35.566009], [1.420171, 1.38249, 43.333373], [4.213562, 1.39584, 27.621678], [4.175966, 1.391796, 35.379278], [4.206166, 1.391283, 43.1687], [1.363434, 4.116569, 27.783005], [1.392649, 4.177484, 35.566009], [1.406316, 4.168587, 43.300851], [4.136445, 4.179694, 27.591611], [4.17715, 4.176296, 35.379278], [4.195722, 4.182709, 43.136566], [5.441538, 5.443911, 21.842762], [5.430674, 5.541287, 29.646432], [5.435138, 5.569069, 37.414532], [5.468138, 5.539021, 45.174232], [2.919191, 2.779732, 29.645874], [2.917978, 2.784569, 37.414532], [2.899014, 2.815306, 45.17934], [5.566979, 0.11055, 23.831803], [5.568808, 0.00014, 31.588867], [0.037566, 5.56586, 39.341713], [2.771961, 2.899534, 23.829061], [2.784308, 2.78464, 31.588867], [2.824532, 2.777812, 39.370091], [2.781461, 2.756284, 0.063931], [0.004034, 0.093998, 27.706806], [5.568808, 0.00014, 35.472644], [5.518765, -0.002062, 43.207342], [2.78166, 2.872717, 27.701239], [2.784308, 2.78464, 35.472644], [2.728791, 2.784886, 43.269178], [2.784195, 0.083756, 25.76953], [2.783972, 5.568934, 33.530755], [2.778423, 5.56852, 41.295096], [5.560608, 2.872875, 25.736156], [0.000143, 2.784434, 33.530755], [5.567545, 2.783588, 41.289241], [2.773486, 0.04621, 21.991316], [2.790604, 0.023809, 29.656792], [2.784643, 0.000346, 37.414532], [2.774046, 5.561968, 45.160588], [-0.001639, 2.812206, 29.651239], [5.568472, 2.784846, 37.414532], [5.545666, 2.778503, 45.168157]]}}, "run_times": ["r²SCAN relaxation of a strained layer in the DFT code, 4 runs (20 atoms): 23 to 97 s each on 16 vCPUs (AMD EPYC).", "r²SCAN bands and permittivity of a strained layer in the DFT code, 2 runs (20 atoms): 42 to 87 s each on 16 vCPUs (AMD EPYC).", "r²SCAN, HSE06, dielectric-dependent hybrid and spin–orbit levels of a strained layer in the DFT code, 2 runs (20 atoms): 106 to 115 s each on 16 vCPUs (AMD EPYC, Intel Xeon).", "r²SCAN relaxation of the superlattice (120 atoms): 535 s on 16 vCPUs (AMD EPYC).", "r²SCAN relaxation of the superlattice (120 atoms): 151 s on 16 vCPUs (AMD EPYC)."]}